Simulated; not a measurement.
{"formula": "SrCa2O3", "space_group": "P-3m1", "property": "point defect", "of": {"defect": "Ni on Ca's site"}, "method": {"name": "HSE06 supercell at one k-point, with the atoms held where r²SCAN left them after a search in PBEsol, and corrected for its size", "program": "VASP 6.6.1, with our DFT code for the band gap and the permittivities, and pydefect 0.10.1 for the correction", "known_error": "Twelve levels of V to Ni in five semiconductors, none an oxide or halide, lay 0.2 eV too near the valence band on average and up to 0.75."}, "notes": ["Charges from +2 to −2 were calculated, in a supercell of 54 atoms whose images lie 10.4 Å apart. There, at one mean-value k-point, away from Γ, VASP relaxed 27 defect structures with PBEsol, and then, with r²SCAN, the best at each charge that the defect held. A relaxation stops, often at its first step in the second functional, once it is predicted to gain under 4 meV more in the first or 8 meV in the second, and that gain is counted. One that runs out of steps may have up to 50 meV left. The size correction (after Kumagai and Oba) uses a static permittivity of 15.2 to 15.3 by axis.", "VASP then ran HSE06 on five of the defect's structures and on the perfect cell, with the atoms held. Those are the states that were stable in r²SCAN or might become so, with any other spin that lay lowest in PBEsol but that neither of the two could hold, and the hybrid hasn't tested any other charge. The valence-band top is the perfect cell's highest level, moved by r²SCAN's step from its k-point to the true top, and the gap of 5.0 eV is HSE06's by our DFT code.", "An electron that might trap itself beside it wasn't sought. Only the nearest neighbours are listed, so longer bonds may be left out.", "The remaining notes are on the crystal's structure and ground state.", "The gap in r²SCAN is typically 20 to 30% too narrow, by our tests."], "caution": "Some of these results are doubtful; see the notes after them.", "structure": {"cell": {"a": 3.474, "c": 8.536}, "sites": [["Sr", "1a", 0, 0, 0], ["Ca", "2d", "1/3", "2/3", 0.3401], ["O", "1b", 0, 0, 0.5], ["O", "2d", "1/3", "2/3", 0.8198]], "relaxed_in": "r²SCAN", "starting_structure": "a calculated one from the Open Quantum Materials Database"}, "values": {"host_band_gap_eV": 5.0, "stable_charges": [2, 1, 0, -1], "transition_levels": [{"charges": "+2/+1", "above_valence_band_eV": 0.1, "below_conduction_band_eV": 4.9}, {"charges": "+1/0", "above_valence_band_eV": 0.56, "below_conduction_band_eV": 4.44}, {"charges": "0/-1", "above_valence_band_eV": 3.78, "below_conduction_band_eV": 1.23}]}, "ground_state": {"method": "r²SCAN", "program": "our DFT code", "energy_above_hull_meV_per_atom": 25, "magnetic_order": "none"}, "notes_on_the_results": {"notes": ["As the Fermi level rises through the gap, the defect's charge goes from +2 to +1, then 0, then −1. (+2/+1) lies 0.10 eV above the valence-band top and 4.90 eV below the conduction-band bottom. (+1/0) lies 0.56 eV above the valence-band top and 4.44 eV below the conduction-band bottom. (0/−1) lies 3.78 eV above the valence-band top and 1.23 eV below the conduction-band bottom.", "Counting from the valence-band top, the study from r²SCAN's energies, in the same gap, has (+2/+1) at 0.67 eV; (+1/0) at 1.02 eV; (0/−1) at 3.75 eV; (−1/−2) at 4.50 eV.", "At a charge of 0, with two unpaired electrons and 86% of the atoms' spin on one Ni, it has 6 O at 2.31 to 2.39 Å, where Ca had 6 O at 2.43 Å. At a charge of −1, with one unpaired electron and 94% of the atoms' spin on one Ni, it has 3 O at 1.94 to 2.57 Å, where Ca had 6 O at 2.43 Å (of which 3 O are now 2.93 to 3.19 Å away), and lies 0.8 Å off the site. At a charge of +1, with one unpaired electron and 73% of the atoms' spin on one Ni, it has 6 O at 2.01 to 2.52 Å, where Ca had 6 O at 2.43 Å. At a charge of +2, it has 6 O at 2.02 to 2.06 Å, where Ca had 6 O at 2.43 Å.", "Where Ni has a partly filled d or f shell, its levels are less sure, since its structures and spins come from semilocal functionals, and a hybrid too can misplace such a shell. That near the valence-band top, and at so high a charge, (+2/+1) may not lie in the gap at all, given the error of the correction for the cell's size.", "HSE06 often makes so wide a gap too narrow, by a few tenths of an eV or, in the widest, by over 2 eV, so levels may lie further from one edge or both than is given, and one just inside the true gap may be missed."]}, "run_times": {"this_property": ["Our DFT code, r²SCAN single point (6 atoms, 144 k-points): 4 s on 4 vCPUs (AMD EPYC).", "Our DFT code, HSE06 single point with band energies (6 atoms, 81 k-points, bands at 1 k-point): 15 s on 16 vCPUs (AMD EPYC).", "Our DFT code, r²SCAN single point with band energies (6 atoms, 243 k-points, bands at 4 k-points): 5 s on 4 vCPUs (AMD EPYC).", "Our DFT code, r²SCAN DFPT Γ-point phonons, permittivity and Born charges with their ground state (6 atoms, 144 k-points, further k-points of its own for the field's response): 31 s on 4 vCPUs (AMD EPYC).", "pydefect, finite-size charge corrections, 31 runs: 2 s each on 4 vCPUs (AMD EPYC), summing to 62 s.", "Its runs, timed or not, include those on the perfect crystal, and the semilocal search for the defect's structures."]}}